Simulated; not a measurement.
{"formula": "Ni2MnGa", "space_group": "I4/mmm", "property": "surface energy and work function", "of": {"face": "(0 0 1)", "terminations": ["2 Ni, with MnGa at 1.59 Å beneath it as cut", "MnGa, with 2 Ni at 1.59 Å beneath it as cut"]}, "method": {"name": "r²SCAN on a slab", "program": "dft", "known_error": "In our r²SCAN tests on four faces of Fe and Ni, work functions were 0.25 to 1.0 eV too low, and Fe's mean surface energy matched measurement; other magnets' are untested."}, "notes": ["The slab was started in the crystal's magnetic order, and no other was tried at the face.", "The surface stress is rough: in our test on one face of a metal, it went from 0.8 to 1.9 N/m with the mesh and the thickness.", "The moments are sizes, for each element's outermost atoms, however deep those lie. Each is within a sphere whose radius is about 0.4 of its atom's shortest bond, so a change in that bond at the face changes the value by that alone.", "The cut breaks 26.6 Ni–Ga (2.51 Å) and 26.6 Ni–Mn (2.51 Å) bonds per nm², for the two new faces together.", "The slab's two sides differ, so its energy and stress are their means, and any pair of numbers is in the order of the terminations.", "The slab is bare and stoichiometric. A learned potential (PET-OMat) chose its cut and starting positions, from which r²SCAN relaxed it, with its middle held. A reconstruction may have been missed, and no other thickness was tried.", "The remaining notes are on the crystal's structure and ground state.", "r²SCAN can give a metal moments that are too large, or that the real one lacks, and can choose the wrong order."], "structure": {"cell": {"a": 3.88, "c": 6.371}, "sites": [["Ni", "4d", 0, 0.5, 0.25], ["Mn", "2a", 0, 0, 0], ["Ga", "2b", 0, 0, 0.5]], "relaxed_in": "r²SCAN", "starting_structure": "a calculated one from the Materials Project", "slab": {"atoms": 16, "thickness_A": 12.7, "surface_cell": {"a": 3.88, "b": 3.88, "gamma": 90.0}}}, "values": {"mean_surface_energy_J_per_m2": 2.13, "work_function_eV": [4.46, 4.12], "mean_tensile_surface_stress_averaged_over_directions_N_per_m": 2.3, "outer_atoms_move_out_from_slab_middle_A": [{"Ni": -0.11}, {"Mn": 0.08, "Ga": -0.06}], "moment_within_spheres_of_topmost_atoms_μB": [{"Ni": 0.58, "Mn": 3.48}, {"Ni": 0.61, "Mn": 3.98}], "their_moment_within_spheres_in_the_crystal_μB": [{"Ni": 0.59, "Mn": 3.62}, {"Ni": 0.59, "Mn": 3.62}]}, "ground_state": {"method": "r²SCAN", "program": "dft", "energy_above_hull_meV_per_atom": 0, "magnetic_order": "ferromagnetic"}, "notes_on_the_results": {"notes": ["Another cut of this face gives 2.18 J/m²."]}, "run_times": {"this_property": ["The learned potential PET-OMat, first guess at the structure, which DFT may not use (4 atoms): 9 s on 4 vCPUs (AMD EPYC).", "The learned potential PET-OMat, screening and relaxations of candidate slabs, 3 runs (at most 96 atoms): from 22 s (1 face) to 74 s (13 faces) on 16 vCPUs, summing to 2.0 min.", "r²SCAN relaxation in a fixed cell, 5 runs (spin-polarised, cell with vacuum, 4 steps): from 41 s (16 atoms, 100 k-points) to 77 s (32 atoms, 50 k-points) on 16 vCPUs (AMD EPYC), summing to 5.0 min.", "r²SCAN single point (24 atoms, 130 k-points, spin-polarised, cell with vacuum): 5 s on one H100 GPU.", "r²SCAN single point, 3 runs (4 atoms, spin-polarised): from 57 s (4,116 k-points) to 1.7 min (3,920 k-points) on 4 vCPUs, summing to 4.0 min.", "r²SCAN single point, 6 runs (spin-polarised): from 30 s (16 atoms, 196 k-points, cell with vacuum) to 2.0 min (32 atoms, 112 k-points, cell with vacuum) on 16 vCPUs (AMD EPYC), summing to 8.3 min.", "Together these used 4.3 vCPU-hours and 5 s of an H100.", "These runs were for 5 cuts of its faces together."]}}